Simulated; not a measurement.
{"title": "The resistivity that dilute Ru adds to TiSi2", "method": "Plane-wave PAW DFT in our DFT code, at 570 eV with a Fermi–Dirac smearing of 0.1 eV. In a small cell of 96 sites, r²SCAN relaxed each defect from one or more shaken starts with no symmetry, and the lowest end was searched for lower electronic and magnetic states in each functional but LAK, which is run without spin, and only where r²SCAN finds no moment. A moment that gains under 0.01 eV is dropped. That form, and up to two within 0.2 eV of it, were then relaxed with their symmetry held in a large cell of 192 sites at the crystal's own lattice, which chose between them. The resistivity is that of a lone defect in the infinite metal, to all orders in the large cell's self-consistent potential (on 3×3×3 k-points), and is averaged over its equivalent sites and orientations. One at.% is one defect for each 100 of the crystal's atoms. PBEsol, RPBE and LAK take the same structure, scaled to their own volume of the crystal. It's the cold, dilute limit, with no phonons, clusters or Kondo effect, and with no spin–orbit coupling unless that is named.", "our tests": "In our r²SCAN tests on about ten symmetric defects in six good metals, a denser mesh or a smearing of 0.04 eV changed the resistivity by at most 2%, and a cell of half the size by at most 4% (or 5% for one very weak scatterer). On 28 impurities' places, about twice as many fresh starts of the same kinds found nothing lower by more than about 0.01 eV, but other kinds of start often did. The functionals' spread is no bound on the error. Where H, B, C, N, O, F, P, S, Cl or Ar stands for a host atom, it was also searched from farther off that site. That found a lower form or pair at about one site in five, as their records say. Other guests had that search only in a few roomy hosts. About 600 of the searched sites also had a wider search in VASP, which led to a still lower form or pair at about 4% of them, so some of the rest probably have one too.", "lab check": "This method passed its lab check on elemental metals. The main method differed from the measured residual resistivities of 67 solutes and vacancies, in 12 elemental metals, by 30% on average, where our limit for passing is 35%. The 6 vacancies were off by a factor of 1.6 on average (5 too high), and the 12 solutes in cobalt by a factor of 1.6 on average (11 too low). The worst was a magnetic solute, too low by a factor of 4.9 in r²SCAN, but within a quarter in three other functionals. The main method differed from 6 less certain values, among them Ru's only two, by a factor of 2.3 on average. We found no measurement for Rh, Ir or a compound.", "host": {"formula": "TiSi2", "structure": "C54", "space group": "Fddd (70)", "a, b and c in r²SCAN, Å": [4.779, 8.229, 8.523]}, "defects": [{"defect": "Ru on the Ti site", "the added resistivity in the dilute limit, in µΩ·cm per at.%, as a mean over directions": {"r²SCAN": 23.8, "PBEsol": 22.9, "RPBE": 23.5, "LAK": 24.4}, "the methods' range, as % of their mean": 6, "that resistivity along each axis, in r²SCAN": {"a": 21.6, "b": 24.6, "c": 25.2}, "that resistivity from the small cell, in r²SCAN": {"relaxed": 23.9, "with the host's atoms left on their sites": 23.7}, "the relaxed defect, in r²SCAN": {"nearest atoms' distances from it, Å (and those of their sites in the perfect crystal)": ["4 Si at 2.53 (2.55)", "4 Si at 2.77 (2.74)", "2 Si at 2.79 (2.78)"], "largest move of a host atom, Å": 0.05, "swelling of the crystal at a fixed number of sites, Å³, from the stress": -5.9, "Bader charge, e": -0.68, "host atoms' median Bader charges, e": {"Ti": 1.25, "Si": -0.62}}, "search": {"starts": 1}}, {"defect": "Ru on the Si site", "the added resistivity in the dilute limit, in µΩ·cm per at.%, as a mean over directions": {"r²SCAN": 30.9, "PBEsol": 31.0, "RPBE": 31.3, "LAK": 30.4}, "the methods' range, as % of their mean": 3, "that resistivity along each axis, in r²SCAN": {"a": 30.5, "b": 26.7, "c": 35.5}, "that resistivity from the small cell, in r²SCAN": {"relaxed": 31.0, "with the host's atoms left on their sites": 32.0}, "the relaxed defect, in r²SCAN": {"nearest atoms' distances from it, Å (and those of their sites in the perfect crystal)": ["1 Ti at 2.53 (2.48)", "2 Si at 2.55 (2.61)", "2 Ti at 2.56 (2.48)", "2 Si at 2.62 (2.65)", "1 Si at 2.80 (2.98)", "2 Ti at 2.89 (2.90)", "2 Si at 2.98 (3.01)"], "largest move of a host atom, Å": 0.17, "distance from the site's middle, Å": 0.3, "swelling of the crystal at a fixed number of sites, Å³, from the stress": 3.4, "Bader charge, e": -0.93, "host atoms' median Bader charges, e": {"Ti": 1.25, "Si": -0.63}}, "search": {"starts": 1}}], "where it sits": {"about": "Each place's energy over the lowest one's, in eV, with any host atom that it replaces returned to the crystal. Vibrations are left out, and this doesn't say how much dissolves. The energies depend on the host's chemical potentials, and are given at the two outer bounds, where one of its own point defects costs nothing. A compound that forms a second phase first can stop an eV or more short of either. A functional is left out if those defects lack it, or if in it they would form by themselves. A place that is lowest at both bounds is lowest at any composition, and otherwise these don't settle it.", "at the bound that is rich in Ti": {"on the Ti site": {"r²SCAN": 0.0, "PBEsol": 0.0, "RPBE": 0.0}, "on the Si site": {"r²SCAN": 0.07, "PBEsol": 0.08, "RPBE": 0.03}}, "at the bound that is rich in Si": {"on the Ti site": {"r²SCAN": 0.0, "PBEsol": 0.0, "RPBE": 0.0}, "on the Si site": {"r²SCAN": 5.55, "PBEsol": 5.37, "RPBE": 5.07}}, "halfway between those": {"on the Ti site": {"r²SCAN": 0.0, "PBEsol": 0.0, "RPBE": 0.0}, "on the Si site": {"r²SCAN": 2.81, "PBEsol": 2.72, "RPBE": 2.55}}}, "series": ["The resistivity of Ru in place of an atom in conductors for wiring", "The resistivity of foreign atoms on the Ti site of TiSi2", "The resistivity of foreign atoms on the Si site of TiSi2"], "structures, in r²SCAN": {"crystal": {"primitive vectors, Å": [[2.3894, 4.1146, 0.0], [-2.3894, 4.1146, 0.0], [2.3894, 0.0, 4.2614]], "atoms, Å": ["Ti 1.1947 6.172 2.1307", "Ti 0 4.1146 0", "Si 1.1947 0.7206 2.1307", "Si 1.1947 3.394 2.1307", "Si 0 1.3367 0", "Si 0 6.8926 0"], "supercell, in primitive vectors": [[2, 0, 2], [-4, 2, 2], [2, -4, -2]]}, "Ru on the Ti site": {"place in the crystal, Å": [1.195, 6.172, 2.131], "nearest atoms, from there": ["Ru 0 0 0", "Si 1.191 -0.754 -2.098", "Si -1.191 0.754 -2.098", "Si 1.191 0.754 2.098", "Si -1.191 -0.754 2.098", "Si 2.409 -1.361 0.027", "Si 2.409 1.361 -0.027", "Si -2.409 -1.361 -0.027", "Si -2.409 1.361 0.027", "Si 0 2.794 0", "Si 0 -2.794 0", "Ti 1.194 2.073 -2.141", "Ti -1.194 -2.073 -2.141", "Ti 1.194 -2.073 2.141", "Ti -1.194 2.073 2.141", "Si -1.191 3.374 -2.136", "Si 1.191 3.374 2.136", "Si -1.191 -3.374 2.136", "Si 1.191 -3.374 -2.136", "Si -3.581 -0.714 -2.137", "Si -3.581 0.714 2.137", "Si 3.581 0.714 -2.137", "Si 3.581 -0.714 2.137", "Si -0.005 -1.328 -4.259", "Si 0.005 1.328 -4.259", "Si 0.005 -1.328 4.259", "Si -0.005 1.328 4.259"]}, "Ru on the Si site": {"place in the crystal, Å": [1.195, 0.721, 2.131], "nearest atoms, from there": ["Ru 0 -0.302 0", "Si -1.127 0.624 -2.092", "Si 1.127 0.624 2.092", "Si 0 2.5 0", "Ti -1.231 -0.7 2.204", "Ti 1.231 -0.7 -2.204", "Ti 2.389 1.318 -0.01", "Ti -2.389 1.318 0.01", "Si 2.378 -1.411 -0.006", "Si -2.378 -1.411 0.006", "Ti 0 -2.833 0", "Si -1.179 -2.025 -2.127", "Si 1.179 -2.025 2.127", "Si -1.196 2.059 2.143", "Si 1.196 2.059 -2.143", "Ti -1.188 3.391 -2.119", "Ti 1.188 3.391 2.119", "Ti 3.584 -0.725 2.134", "Ti -3.584 -0.725 -2.134", "Si -3.6 0.613 2.145", "Si 3.6 0.613 -2.145", "Si -1.215 -3.512 2.151", "Si 1.215 -3.512 -2.151", "Ti -0.009 1.334 4.276", "Ti 0.009 1.334 -4.276", "Si 0.005 -1.438 4.285", "Si -0.005 -1.438 -4.285"]}}, "run_times": ["r²SCAN relaxation of the perfect crystal in our DFT code (6 atoms): 26 s on 8 vCPUs (AMD EPYC).", "r²SCAN relaxations from several starts, without symmetry, in our DFT code, 2 runs (96 atoms): 477 to 875 s each on 16 vCPUs (AMD EPYC 9R45, Intel Xeon 6975P-C).", "r²SCAN search for lower electronic states in our DFT code, 2 runs (96 atoms): 650 to 816 s each on 16 vCPUs (Intel Xeon, Intel Xeon Platinum 8488C).", "PBEsol stresses of the perfect crystal, for its volume, in our DFT code (6 atoms): 46 s on 8 vCPUs (AMD EPYC).", "PBEsol search for lower electronic states in our DFT code, 2 runs (96 atoms): 445 to 919 s each on 16 vCPUs (Intel Xeon, Intel Xeon Platinum 8488C).", "RPBE stresses of the perfect crystal, for its volume, in our DFT code (6 atoms): 32 s on 8 vCPUs (AMD EPYC).", "RPBE search for lower electronic states in our DFT code, 2 runs (96 atoms): 149 to 226 s each on 16 vCPUs (AMD EPYC).", "r²SCAN relaxation in our DFT code, 2 runs (192 atoms): 233 to 353 s each on 16 vCPUs (AMD EPYC, AMD EPYC 9R45).", "r²SCAN residual resistivity in our DFT code, 6 runs (96 to 192 atoms): 162 to 666 s each on 16 vCPUs (AMD EPYC, Intel Xeon, Intel Xeon 6975P-C, Intel Xeon Platinum 8488C).", "PBEsol residual resistivity in our DFT code, 2 runs (192 atoms): 225 to 557 s each on 16 vCPUs (AMD EPYC, Intel Xeon).", "RPBE residual resistivity in our DFT code, 2 runs (192 atoms): 428 to 526 s each on 16 vCPUs (Intel Xeon 6975P-C).", "LAK stresses of the perfect crystal, for its volume, in our DFT code (6 atoms): 49 s on 8 vCPUs (AMD EPYC).", "LAK residual resistivity in our DFT code, 2 runs (192 atoms): 274 to 556 s each on 16 vCPUs (AMD EPYC, Intel Xeon 6975P-C).", "r²SCAN single point on the perfect supercell in our DFT code, 2 runs (96 to 192 atoms): 23 to 41 s each on 16 vCPUs (AMD EPYC).", "PBEsol single point on the perfect supercell in our DFT code (192 atoms): 27 s on 16 vCPUs (AMD EPYC).", "RPBE single point on the perfect supercell in our DFT code (192 atoms): 26 s on 16 vCPUs (AMD EPYC).", "r²SCAN stresses of the perfect crystal, for its volume, in our DFT code (6 atoms): 47 s on 8 vCPUs (AMD EPYC)."]}